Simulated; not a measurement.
{"formula": "CsK2Br3", "space_group": "P-3m1", "property": "effective masses", "method": {"name": "r²SCAN+rVV10 without spin–orbit coupling or phonons, as the bare bands' conductivity masses, averaged over each edge's carriers at 300 K", "program": "The DFT code and BoltzTraP2 26.3.1", "known_error": "We have no test on bands as narrow as its holes', whose masses depend strongly on the functional, and whose real carriers often hop as small polarons, while in our tests the electrons' masses of 12 semiconductors were 8% off HSE06's."}, "notes": ["A carrier's mass is the harmonic mean over directions.", "The distance to the next band is the least at one k-point, among the states within 0.1 eV of the edge.", "The remaining notes are on the crystal's structure and ground state.", "The gap of a halide in r²SCAN+rVV10 is typically 25 to 35% too narrow, by our tests."], "caution": "The crystal's structure or ground state is in some doubt; see the notes after the results.", "values": {"electron_mass_mₑ": 0.4, "electron_masses_by_direction_mₑ": {"in the ab plane": 0.39, "along c": 0.4}, "electron_density_of_states_mass_mₑ": 0.39, "effective_density_of_conduction_states_at_300_K_per_cm3": 6.1e+18, "conduction_bottom_at": "Γ", "distance_to_the_next_conduction_band_eV": 1.23, "hole_mass_mₑ": 3.7, "hole_masses_by_direction_mₑ": {"in the ab plane": 3.6, "along c": 3.9}, "hole_density_of_states_mass_mₑ": 4.3, "effective_density_of_valence_states_at_300_K_per_cm3": 2.2e+20, "valence_top_at": "Γ", "distance_to_the_next_valence_band_eV": 0.0}, "structure": {"cell": {"a": 4.749, "c": 11.861}, "sites": [["Cs", "1a", 0, 0, 0], ["K", "2d", "1/3", "2/3", 0.3459], ["Br", "1b", 0, 0, 0.5], ["Br", "2d", "1/3", "2/3", 0.8078]], "relaxed_in": "r²SCAN+rVV10", "starting_structure": "a calculated one from the Open Quantum Materials Database"}, "ground_state": {"method": "r²SCAN+rVV10", "program": "dft", "energy_above_hull_meV_per_atom": 22, "magnetic_order": "none"}, "notes_on_the_results": {"notes": ["The remaining notes are on the crystal's structure and ground state.", "Learned potentials relaxed some other structures of this formula and put them higher, and DFT didn't calculate them, so one may still be lower."]}, "run_times": {"this_property": ["r²SCAN+rVV10 single point with band energies, 3 runs (6 atoms, 50 k-points): from 7 s (bands at 31 k-points) to 12 s (bands at 103 k-points) on 4 vCPUs (Intel Xeon), summing to 26 s.", "r²SCAN+rVV10 single point with band energies, 3 runs (6 atoms, 50 k-points): from 5 s (bands at 130 k-points) to 19 s (bands at 320 k-points) on 16 vCPUs (Intel Xeon), summing to 34 s.", "BoltzTraP2, band interpolation and Boltzmann transport (6 atoms, 9 bands, 271 irreducible k-points): 12 s on 4 vCPUs (AMD EPYC).", "Together these used 12 vCPU-minutes."]}}